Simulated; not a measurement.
{"formula": "Y(BH4)3", "space_group": "Fm-3c", "property": "point defect", "of": {"defect": "interstitial Y"}, "method": {"name": "HSE06 supercell at one k-point, with the atoms held where r²SCAN left them after a search in PBEsol, and corrected for its size", "program": "VASP 6.6.1, with our DFT code for the band gap and the permittivities, and pydefect 0.10.1 for the correction"}, "notes": ["Charges from +3 to −1 were calculated, in a supercell of 128 atoms whose images lie 11.0 Å apart. There, at one mean-value k-point, away from Γ, VASP relaxed eleven defect structures with PBEsol, and then, with r²SCAN, the best at each charge that the defect held. A relaxation stops, often at its first step in the second functional, once it is predicted to gain under 4 meV more in the first or 8 meV in the second, and that gain is counted. One that runs out of steps may have up to 50 meV left. The size correction (after Kumagai and Oba) uses a static permittivity of 5.0.", "Each charge's spin was chosen at a k-point that splits degenerate levels, and in PBEsol unless another came close there, so a higher one may be the true one. Only its likeliest places were calculated, so a lower one may have been missed. Only the nearest neighbours are listed, so longer bonds may be left out.", "The remaining notes are on the crystal's structure and ground state.", "The gap in r²SCAN is typically 20 to 30% too narrow, by our tests."], "caution": "Some of these results are doubtful; see the notes after them.", "values": {"host_band_gap_eV": 5.89, "stable_charges": [3, 2, 1, 0], "transition_levels": [{"charges": "+3/+2", "above_valence_band_eV": 2.6, "below_conduction_band_eV": 3.29}, {"charges": "+2/+1", "above_valence_band_eV": 4.13, "below_conduction_band_eV": 1.76}, {"charges": "+1/0", "above_valence_band_eV": 4.82, "below_conduction_band_eV": 1.07}]}, "structure": {"cell": {"a": 10.993}, "sites": [["Y", "8b", 0, 0, 0], ["B", "24c", 0.25, 0, 0], ["H", "96i", 0, 0.0927, 0.1886]], "relaxed_in": "r²SCAN", "starting_structure": "a calculated one from the Open Quantum Materials Database"}, "ground_state": {"method": "r²SCAN", "program": "our DFT code", "energy_above_hull_meV_per_atom": 0, "magnetic_order": "none"}, "notes_on_the_results": {"notes": ["VASP then ran HSE06 on five of the defect's structures and on the perfect cell, with the atoms held. Those are the states that were stable in r²SCAN or might become so, and the hybrid hasn't tested any other charge. The valence-band top is the perfect cell's highest level, moved by r²SCAN's step from its k-point to the true top, and the gap of 5.9 eV is HSE06's by our DFT code.", "As the Fermi level rises through the gap, the defect's charge goes from +3 to +2, then +1, then 0. (+3/+2) lies 2.60 eV above the valence-band top and 3.29 eV below the conduction-band bottom. (+2/+1) lies 4.13 eV above the valence-band top and 1.76 eV below the conduction-band bottom. (+1/0) lies 4.82 eV above the valence-band top and 1.07 eV below the conduction-band bottom. No negative state was found to be stable in the gap (though the crossing (0/−1) lies only 0.41 eV inside the conduction band).", "Counting from the valence-band top, the study from r²SCAN's energies, in the same gap, has (+3/+2) at 2.56 eV; (+2/+1) at 4.10 eV; (+1/0) at 4.65 eV.", "At a charge of +3, it has 9 H at 2.21 to 2.39 Å, and 7 H atoms have moved 0.6 to 0.8 Å off their sites. At a charge of +2, with one unpaired electron and 70% of the atoms' spin on one Y, it has 8 H at 2.20 to 2.46 Å and 1 B at 2.67 Å, and 4 H atoms have moved 0.7 to 0.9 Å off their sites. At a charge of +1, it has 5 H at 2.08 to 2.32 Å, and one H atom has moved 0.9 Å off its site. At a charge of 0, with one unpaired electron and 94% of the atoms' spin on one Y, it has 7 H at 2.17 to 2.54 Å, and one H atom has moved 1.1 Å off its site.", "HSE06 often makes so wide a gap too narrow, by a few tenths of an eV or, in the widest, by over 2 eV, so levels may lie further from one edge or both than is given, and one just inside the true gap may be missed."], "on_the_method": {"known_error": "This sort of defect wasn't checked systematically, but donors' levels deeper than 0.1 eV were 0.3 eV from measured ones on average, and anion vacancies' 0.5 eV."}}, "run_times": {"this_property": ["Our DFT code, r²SCAN single point (32 atoms, 3×3×3 k-mesh): 4 s on 4 vCPUs (AMD EPYC).", "Our DFT code, HSE06 single point (32 atoms, 16 k-points): 14 s on 16 vCPUs (Intel Xeon).", "Our DFT code, r²SCAN single point with band energies (32 atoms, 4×4×4 k-mesh, bands at 4 k-points): 4 s on 4 vCPUs (AMD EPYC).", "Our DFT code, r²SCAN DFPT Γ-point phonons, permittivity and Born charges with their ground state (32 atoms, 3×3×3 k-mesh, further k-points of its own for the field's response): 15 s on 16 vCPUs (AMD EPYC).", "pydefect, finite-size charge corrections, 16 runs: 2 to 3 s each on 4 vCPUs (AMD EPYC), summing to 35 s.", "Its runs, timed or not, include those on the perfect crystal, and the semilocal search for the defect's structures."]}}